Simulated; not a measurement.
{"formula": "Th2Ga", "space_group": "I4/mcm", "property": "surface energy and work function", "of": {"face": "(1 1 0)", "terminations": ["2 Th, with Th at 1.69 Å beneath it as cut", "Th, with 2 Ga at 0.98 Å beneath it as cut"]}, "method": {"name": "r²SCAN on a slab", "program": "dft", "known_error": "In our r²SCAN tests, work functions were 0.2 eV too low on average and up to 0.7 (37 faces of 16 crystals), and five elements' mean surface energies within 21% of measurement; compounds' are untested."}, "notes": ["The surface stress is rough: in our test on one face of a metal, it went from 0.8 to 1.9 N/m with the mesh and the thickness.", "The cut breaks 28.8 Th–Th (3.38 to 4.02 Å) and 12.8 Th–Ga (3.20 Å) bonds per nm², for the two new faces together.", "The slab's two sides differ, so its energy and stress are their means, and any pair of numbers is in the order of the terminations.", "The slab is bare and stoichiometric. A learned potential (PET-OMat) chose its cut and starting positions, from which r²SCAN relaxed it, with its middle held. A reconstruction may have been missed, and no other thickness was tried.", "The values leave out spin–orbit coupling."], "structure": {"cell": {"a": 7.546, "c": 5.848}, "sites": [["Th", "8h", 0.1585, 0.6585, 0], ["Ga", "4a", 0, 0, 0.25]], "relaxed_in": "r²SCAN", "starting_structure": "a measured one from the Crystallography Open Database", "slab": {"atoms": 18, "thickness_A": 16.0, "surface_cell": {"a": 5.85, "b": 6.08, "gamma": 61.3}}}, "values": {"mean_surface_energy_J_per_m2": 1.37, "work_function_eV": [2.78, 2.94], "mean_tensile_surface_stress_averaged_over_directions_N_per_m": 1.6, "outer_atoms_move_out_from_slab_middle_A": [{"Th": -0.15}, {"Th": -0.2}]}, "ground_state": {"method": "r²SCAN", "program": "dft", "energy_above_hull_meV_per_atom": 0, "magnetic_order": "none"}, "run_times": {"this_property": ["The learned potential PET-OMat, first guess at the structure, which DFT may not use (6 atoms): 10 s on 4 vCPUs (AMD EPYC).", "The learned potential PET-OMat, screening and relaxations of candidate slabs, 3 runs (at most 112 atoms): from 39 s (1 face) to 1.9 min (13 faces) on 16 vCPUs (AMD EPYC), summing to 3.5 min.", "r²SCAN relaxation in a fixed cell, 3 runs (cell with vacuum): from 23 s (18 atoms, 36 k-points, 5 steps) to 1.7 min (30 atoms, 24 k-points, 6 steps) on 16 vCPUs, summing to 2.5 min.", "r²SCAN single point, 3 runs (cell with vacuum): from 54 s (18 atoms, 100 k-points) to 1.9 min (30 atoms, 54 k-points) on 16 vCPUs (Intel Xeon), summing to 3.8 min.", "r²SCAN single point, 3 runs (6 atoms): from 71 s (1,215 k-points) to 2.0 min (1,242 k-points) on 4 vCPUs (Intel Xeon), summing to 4.4 min.", "Together these used 2.9 vCPU-hours.", "These runs were for 3 cuts of its faces together."]}}